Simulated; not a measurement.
{"formula": "ZnGaAlTe2Se2", "space_group": "P1", "property": "Seebeck coefficient against doping and temperature", "of": {"carriers": "holes"}, "method": {"name": "Boltzmann equation at a constant relaxation time, on r²SCAN's bands with spin–orbit coupling and without rVV10", "program": "The DFT code and BoltzTraP2 26.3.1", "known_error": "In our only tests with gaps over 1 eV in r²SCAN, on three oxides and TiCoSb, whose gaps reach 2.2 eV, it fell short of all 14 measured coefficients, typically by a third."}, "notes": ["BoltzTraP2 interpolated the bands from 568 k-points that symmetry leaves distinct, and misses further points near the edges by about 2 meV.", "Each mass is that of one parabolic band with as many holes and the same conductivity or Seebeck coefficient.", "The values without an axis are for grains of all orientations side by side. In so low a symmetry the axes are the conductivity's principal ones, which are found anew at each doping and temperature.", "While one sign of carrier conducts, the coefficient depends on how the relaxation time changes with energy, and not on its length. The second set of values has scattering in proportion to the density of states, which in doped crystals missed measurements by more, nearly always falling short, and sometimes had the wrong sign.", "Doping only moves the Fermi level in the static crystal's bands, which is crude at 10²¹ per cm³. Phonon drag and polarons are left out, and whether the crystal can be so doped or so heated isn't calculated.", "The remaining notes are on the crystal's structure and ground state.", "The gap in r²SCAN+rVV10 is typically 20 to 30% too narrow, by our tests.", "With spin–orbit coupling a gap in r²SCAN+rVV10 is usually too narrow, so it needn't be nearer the real one than the gap without."], "caution": "Some of these results are doubtful; see the notes after them.", "structure": {"cell": {"a": 5.723, "b": 5.797, "c": 6.937, "alpha": 113.61, "beta": 113.95, "gamma": 90.07}, "sites": [["Zn", "1a", 0, 0, 0], ["Ga", "1a", 0.2709, 0.7668, 0.4972], ["Al", "1a", 0.4984, 0.5383, 0.9952], ["Te", "1a", 0.1018, 0.1502, 0.7266], ["Te", "1a", 0.8674, 0.3909, 0.2687], ["Se", "1a", 0.3927, 0.8989, 0.2526], ["Se", "1a", 0.6297, 0.6305, 0.741]], "relaxed_in": "r²SCAN+rVV10", "starting_structure": "a calculated one from the Open Quantum Materials Database"}, "values": {"net_doping_per_cm3": [1e+18, 1e+19, 1e+20, 1e+21], "seebeck_coefficient_microvolt_per_K": {"300 K": [451, 261, 112, 52], "600 K": [578, 383, 206, 96], "900 K": [661, 464, 276, 128]}, "seebeck_coefficient_with_scattering_by_density_of_states_microvolt_per_K": {"300 K": [366, 180, 47, 1], "600 K": [480, 285, 112, 14], "900 K": [553, 356, 170, 37]}, "seebeck_coefficient_by_axis_microvolt_per_K": {"best conducting": {"300 K": [449, 258, 107, 41], "600 K": [567, 371, 192, 82], "900 K": [644, 447, 258, 116]}, "second": {"300 K": [455, 266, 124, 61], "600 K": [598, 403, 228, 104], "900 K": [682, 484, 295, 134]}, "third": {"300 K": [459, 272, 137, 85], "600 K": [637, 442, 270, 138], "900 K": [732, 534, 344, 167]}}, "conductivity_over_relaxation_time_1e18_per_ohm_m_s": {"300 K": [0.057, 0.55, 4.4, 28], "600 K": [0.042, 0.42, 3.8, 26], "900 K": [0.033, 0.33, 3.1, 24]}, "conductivity_over_relaxation_time_by_axis_1e18_per_ohm_m_s": {"best conducting": {"300 K": [0.13, 1.3, 9.9, 50], "600 K": [0.092, 0.9, 7.9, 47], "900 K": [0.067, 0.67, 6.2, 42]}, "second": {"300 K": [0.033, 0.31, 2.7, 23], "600 K": [0.027, 0.26, 2.5, 22], "900 K": [0.023, 0.23, 2.2, 19]}, "third": {"300 K": [0.0092, 0.089, 0.78, 11], "600 K": [0.0087, 0.087, 0.88, 11], "900 K": [0.0095, 0.095, 0.96, 11]}}, "undoped_seebeck_coefficient_microvolt_per_K": {"900 K": -150}, "undoped_seebeck_coefficient_with_scattering_by_density_of_states_microvolt_per_K": {"900 K": -475}, "undoped_seebeck_coefficient_by_axis_microvolt_per_K": {"best conducting": {"900 K": 68}, "second": {"900 K": -305}, "third": {"900 K": -612}}, "undoped_conductivity_over_relaxation_time_1e18_per_ohm_m_s": {"900 K": 7.8e-05}, "undoped_conductivity_over_relaxation_time_by_axis_1e18_per_ohm_m_s": {"best conducting": {"900 K": 0.00013}, "second": {"900 K": 6.4e-05}, "third": {"900 K": 4e-05}}, "undoped_carriers_of_each_sign_per_cm3": {"900 K": 1000000000000000.0}, "fermi_level_below_the_valence_band_top_eV": {"300 K": [-0.07, 0.0, 0.09, 0.28], "600 K": [-0.21, -0.09, 0.05, 0.26], "900 K": [-0.39, -0.21, -0.02, 0.22]}, "conductivity_mass_in_electron_masses": {"300 K": [0.49, 0.51, 0.63, 1.0], "600 K": [0.67, 0.68, 0.75, 1.1], "900 K": [0.85, 0.85, 0.9, 1.2]}, "seebeck_mass_in_electron_masses": {"300 K": [0.72, 0.74, 0.89, 1.8], "600 K": [0.97, 0.98, 1.1, 1.7], "900 K": [1.2, 1.2, 1.3, 1.6]}, "highest_power_factor_over_relaxation_time_1e10_W_per_m_K2_s": {"300 K": 7.6, "600 K": 24, "900 K": 40}, "doping_at_that_power_factor_per_cm3": {"300 K": 1e+21, "600 K": 1e+21, "900 K": 9e+20}, "seebeck_coefficient_at_that_power_factor_microvolt_per_K": {"300 K": 52, "600 K": 96, "900 K": 135}, "with_a_coefficient_of_at_least_100_microvolt_per_K": {"highest_power_factor_over_relaxation_time_1e10_W_per_m_K2_s": {"300 K": 5.6, "600 K": 24}, "doping_at_that_power_factor_per_cm3": {"300 K": 1e+20, "600 K": 9e+20}, "seebeck_coefficient_at_that_power_factor_microvolt_per_K": {"300 K": 112, "600 K": 101}}, "gap_of_these_bands_eV": 1.78}, "ground_state": {"method": "r²SCAN+rVV10", "program": "dft", "energy_above_hull_meV_per_atom": 45, "magnetic_order": "none"}, "notes_on_the_results": {"notes": ["The bands have a gap of 1.78 eV, against a gap of 1.92 eV without spin–orbit coupling.", "Within 0.3 eV of their top, the valence bands have maxima at Γ (one valley), at Γ (one valley, 0.21 eV lower) and at the zone-boundary point k = (0.5, −0.5, 0) (one valley, in one spin–orbit branch, 0.30 eV lower). Here k is in the reciprocal axes of the conventional cell. Valleys with a barrier of under 15 meV between them count as one. Where the coupling parts the spins, a valley that is named for a point may lie beside it.", "The undoped values hang on the gap, and the coefficient above all on the assumption that electrons and holes have the same relaxation time. At 900 K they hold only for a perfect crystal, since a real one's defects can outnumber so few carriers. At 900 K the coefficient can be tens of μV/K off, since the sums count no state over 18 kT from the Fermi level. At 300 and 600 K the gap is too wide for the sums to give them.", "The highest power factor is sought among the dopings of 10¹⁷ to 10²¹ per cm³ that give the coefficient the carriers' own sign, and leave the Fermi level within 0.5 eV of the gap. At 300 and 600 K it is still rising at one of those limits. At 300 and 600 K its coefficient is under 100 μV/K in size, so the carriers' own conduction of heat would leave a poor thermoelectric."]}, "run_times": {"this_property": ["r²SCAN single point, 2 runs (7 atoms): 14 s (4×4×4 k-mesh) and 36 s (240 k-points) on 4 vCPUs (AMD EPYC).", "r²SCAN single point with band energies (7 atoms, 4×4×4 k-mesh, bands at 196 k-points): 12 s on 16 vCPUs (AMD EPYC).", "r²SCAN single point with band energies (7 atoms, 4×4×4 k-mesh, bands at 44 k-points): 18 s on 4 vCPUs (AMD EPYC).", "r²SCAN+SOC single point with band energies, 3 runs (7 atoms, 4×4×4 k-mesh): from 61 s (bands at 122 k-points) to 2.4 min (bands at 311 k-points) on 16 vCPUs (Intel Xeon), summing to 4.5 min.", "BoltzTraP2, band interpolation and Boltzmann transport (7 atoms, 14 bands, 568 irreducible k-points): 10 s on 4 vCPUs (AMD EPYC).", "BoltzTraP2, band interpolation and search for valleys (7 atoms, 14 bands, 568 irreducible k-points): 7 s on 4 vCPUs (AMD EPYC).", "Together these used 81 vCPU-minutes."]}}